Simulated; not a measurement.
{"material": "A free film of monoclinic (P2₁/c) HfO2 with (-111) faces, 6 layers of cations thick, at its crystal's own lattice, with 2 × (H2O taken up) on each face of the cell, doped with 1 × (2 Y for Hf and 1 O vacancy) in the cell", "series": ["A free film of monoclinic (P2₁/c) HfO2 with (-111) faces, 6 layers of cations thick, at its crystal's own lattice, with both faces ended alike, doped with 1 × (2 Y for Hf and 1 O vacancy) in the cell. What changes is the ending.", "A free film of monoclinic (P2₁/c) HfO2 with (-111) faces, 6 layers of cations thick, at its crystal's own lattice, with 2 × (H2O taken up) on each face of the cell, doped with 1 × (a dopant's neutral group) in the cell. What changes is the dopant.", "A free film of a compound in the phase monoclinic (P2₁/c) with (-111) faces, 6 layers of cations thick, at its crystal's own lattice, with 2 × (H2O taken up) on each face of the cell, doped with 1 × (2 Y for the host's cation and 1 O vacancy) in the cell. What changes is the compound.", "A free film of HfO2, 6 layers of cations thick, with 4 in each, at its crystal's own lattice, with 2 × (H2O taken up) on each face of the cell, doped with 1 × (2 Y for Hf and 1 O vacancy) in the cell. What changes is the phase and its face."], "method": "Plane-wave PAW DFT in VASP 6.6.1, with static nuclei and a 600 eV cutoff, on a neutral periodic film of Hf22Y2O51H8 with 14 Å of vacuum and a dipole correction. It was cut from the crystal's r²SCAN+rVV10 structure (indexed on a cell of 5.087, 5.183 and 5.249 Å at 90.0°, 99.3° and 90.0°), with a face of 6.693 × 7.262 Å at 63.7°. Energies are on a 1×2 k-mesh that is shifted off Γ. Levels are on a 2×2 one with Γ, which can miss a band's edge, and so are HSE06's energies, as differences from r²SCAN+rVV10's. One-shot HSE06 is HSE06's energy and levels on r²SCAN+rVV10's orbitals, without self-consistency. There is no vibrational energy, substrate or electrode. The cell has 24 cation sites, 4 in each layer, so the dopants aren't dilute. At each depth the learned potential PET-MAD, with an electrostatic term of ours, searched their sites and surroundings, from the undoped film's r²SCAN+rVV10 structure. The dopants stay in the named layers of cations, or for an anion beside them, and anything that only balances their charge may lie about a layer further. The middle is only 2 layers under a face's, so it isn't the bulk. It is both central layers, which dopants may share, so the sign of the vacuum's step there can depend on which the search took. The faces' water and hydroxyls start as in the undoped film. Their protons may move, and their O may be replaced or taken, but they weren't otherwise searched again. A vacancy is the undoped film's site that ends empty, so one at an adsorbed water's or hydroxyl's place means that this has filled the vacancy in the lattice. r²SCAN+rVV10 relaxed the lowest few, with every atom free and steps from PET-MAD, and the other functionals' values are single points on the lowest that keeps the phase, or failing that the lowest. For the solution energy the undoped film takes up 2 cations of bixbyite Y2O3 and gives off 2 cations of monoclinic HfO2. By our own mark, a doped film keeps its phase if the bonds of the half of its cations that lie furthest from the dopants are, as vectors, within 0.16 Å of the undoped film's on average.", "known_errors": ["r²SCAN+rVV10's segregation energies, against 4 estimated from annealed surfaces (Y in ZrO2 and Al2O3, Ca in MgO and Mg in Al2O3): 143% off on average (our mark is 50%), and 3 are too large in size; 4 of 4 have the right sign. This missed our marks. Their trends across dopants, and the solution energies, are unchecked.", "The crystals' ionisation energies in HSE06, one-shot or self-consistent, against 9 from photoemission on oxides and GaN: 7% off on average (our mark is 10%), and 3 are too large in size; the changes between them are 71% off (mark 50%), and 24 of 27 go the right way. This missed our marks.", "A search with twice the effort, from another seed, found a lower form, by over 0.05 eV a cell, in 3 of 35 of the dopants' depths that keep their phase. The largest gain was 1.05 eV a cell, or 70% of their mean solution energy.", "With hydrogen on the faces, the levels depend on which of several nearly tied arrangements is lowest. In 33 of our first 94 watered films with several forms, those within 0.1 eV of each other differed by over 0.5 eV in the vacuum's step, and by up to 1.9 eV, or 30% of an ionisation energy.", "In PBEsol, Quantum ESPRESSO's energies for each area differ from VASP's by 1.1% on average, in 82 of our bare films.", "On average over the 348 of our bare HfO2 films that had both, one-shot HSE06 differs from self-consistent HSE06 by 0.3% in the energy for each area, +0.05 eV (+0.6%) in the ionisation energy and +0.13 eV (+2.5%) in the gap.", "Another code, our DFT code, with its own PAW files, puts the polar, antipolar and tetragonal crystals' r²SCAN+rVV10 energies over the monoclinic's within 2.1 meV per cation of VASP's, and within 3.5%.", "A dopant's own empty level may be further off. One-shot gaps are wider than self-consistent ones by 10% in TiO2, 32% in CeO2, and within 5% of them in our other compounds that had both.", "A doped film often has several nearly tied forms, and which is lowest can change the vacuum's step by 1 eV, or as much as its whole size."], "doubts": ["Some of these results are doubtful; see the notes after them."], "thickness_at_the_crystal's_density_nm": 1.88, "segregation_energy_eV_per_Y": {"about": "The film's energy with the dopants there, over that with them in its middle.", "in the top layer": {"r²SCAN+rVV10": -0.987, "r²SCAN": -0.962, "PBEsol": -0.864, "LDA": -0.868, "one-shot HSE06": -0.945, "methods_agree_on_the_sign": "yes"}, "in the second layer": {"r²SCAN+rVV10": -0.206, "r²SCAN": -0.201, "PBEsol": -0.189, "LDA": -0.206, "one-shot HSE06": -0.196, "methods_agree_on_the_sign": "yes"}}, "about_the_edges": "Against the vacuum beside each face. The film's own edges are its last filled and first empty levels, wherever in the film they lie.", "the_undoped_film's_own_edges_eV": {"r²SCAN+rVV10": {"top": {"ionisation_energy": 6.5, "electron_affinity": 1.89}, "bottom": {"ionisation_energy": 6.51, "electron_affinity": 1.89}, "gap": 4.61}, "one-shot HSE06": {"top": {"ionisation_energy": 7.24, "electron_affinity": 1.43}, "bottom": {"ionisation_energy": 7.24, "electron_affinity": 1.43}, "gap": 5.81}}, "about_the_sites": "Coordinations are Hoppe's effective ones, with their weighted bond lengths, and charges are Bader's. A vacancy's place is the undoped film's O site that is left over when the others are paired with the doped film's anions. Those often move so that two or more sites share the vacancy, and another of them, a few Å away, could then as well have been given.", "with_the_dopants": {"in the top layer": {"search": "PET-MAD relaxed 1567 starts, of which 0 left the phase, and r²SCAN+rVV10 relaxed 3. Of PET-MAD's starts, 3 came from the forms that like dopants or hosts take. The others ended +0.00 and +0.00 eV from this one.", "r²SCAN+rVV10_change_in_the_bonds_far_from_them_A": 0.0, "that_change_in_each_layer_from_the_top_A": [0.37, 0.05, 0.01, 0.0, 0.0, 0.0], "solution_energy_eV_per_Y": {"r²SCAN+rVV10": -0.174, "r²SCAN": -0.146, "PBEsol": -0.117, "LDA": -0.164, "one-shot HSE06": -0.158, "methods_agree_on_the_sign": "yes"}, "change_from_the_undoped_film_in_the_top's_vacuum_over_the_bottom's_eV": {"r²SCAN+rVV10": -0.42, "r²SCAN": -0.43, "PBEsol": -0.38, "LDA": -0.36}, "the_film's_own_edges_eV": {"r²SCAN+rVV10": {"top": {"ionisation_energy": 6.11, "electron_affinity": 1.49}, "bottom": {"ionisation_energy": 6.53, "electron_affinity": 1.91}, "gap": 4.62}, "one-shot HSE06": {"top": {"ionisation_energy": 6.85, "electron_affinity": 1.18}, "bottom": {"ionisation_energy": 7.27, "electron_affinity": 1.6}, "gap": 5.67}}, "r²SCAN+rVV10_sites": [{"what": "Y", "depth_under_the_top_layer_A": -0.27, "coordination": 6.6, "bond_A": 2.311, "bader_charge_e": 2.26}, {"what": "Y", "depth_under_the_top_layer_A": -0.39, "distances_to_those_before_A": [3.58], "coordination": 5.9, "bond_A": 2.249, "bader_charge_e": 2.25}, {"what": "O vacancy", "depth_under_the_top_layer_A": -1.95, "distances_to_those_before_A": [3.63, 3.91]}]}, "in the second layer": {"search": "PET-MAD relaxed 1548 starts, of which 0 left the phase, and r²SCAN+rVV10 relaxed 3. Of PET-MAD's starts, 2 came from the forms that like dopants or hosts take. The others ended +0.02 and +0.21 eV from this one.", "r²SCAN+rVV10_change_in_the_bonds_far_from_them_A": 0.05, "that_change_in_each_layer_from_the_top_A": [0.48, 0.47, 0.19, 0.09, 0.04, 0.02], "solution_energy_eV_per_Y": {"r²SCAN+rVV10": 0.606, "r²SCAN": 0.615, "PBEsol": 0.558, "LDA": 0.498, "one-shot HSE06": 0.59, "methods_agree_on_the_sign": "yes"}, "change_from_the_undoped_film_in_the_top's_vacuum_over_the_bottom's_eV": {"r²SCAN+rVV10": -0.08, "r²SCAN": -0.09, "PBEsol": -0.09, "LDA": -0.08}, "the_film's_own_edges_eV": {"r²SCAN+rVV10": {"top": {"ionisation_energy": 6.42, "electron_affinity": 1.84}, "bottom": {"ionisation_energy": 6.5, "electron_affinity": 1.92}, "gap": 4.58}, "one-shot HSE06": {"top": {"ionisation_energy": 7.16, "electron_affinity": 1.37}, "bottom": {"ionisation_energy": 7.24, "electron_affinity": 1.46}, "gap": 5.78}}, "r²SCAN+rVV10_sites": [{"what": "Y", "depth_under_the_top_layer_A": 3.06, "coordination": 7.0, "bond_A": 2.311, "bader_charge_e": 2.24}, {"what": "Y", "depth_under_the_top_layer_A": 2.72, "distances_to_those_before_A": [3.65], "coordination": 6.7, "bond_A": 2.292, "bader_charge_e": 2.24}, {"what": "O vacancy", "depth_under_the_top_layer_A": 1.25, "distances_to_those_before_A": [3.7, 3.43]}]}, "in the middle": {"search": "PET-MAD relaxed 802 starts, of which 3 left the phase, and r²SCAN+rVV10 relaxed 3. Of PET-MAD's starts, 6 came from the forms that like dopants or hosts take. The others ended +0.00 and +0.00 eV from this one.", "r²SCAN+rVV10_change_in_the_bonds_far_from_them_A": 0.04, "that_change_in_each_layer_from_the_top_A": [0.1, 0.21, 0.48, 0.06, 0.01, 0.01], "solution_energy_eV_per_Y": {"r²SCAN+rVV10": 0.812, "r²SCAN": 0.817, "PBEsol": 0.746, "LDA": 0.704, "one-shot HSE06": 0.786, "methods_agree_on_the_sign": "yes"}, "change_from_the_undoped_film_in_the_top's_vacuum_over_the_bottom's_eV": {"r²SCAN+rVV10": -0.5, "r²SCAN": -0.5, "PBEsol": -0.45, "LDA": -0.44}, "the_film's_own_edges_eV": {"r²SCAN+rVV10": {"top": {"ionisation_energy": 6.07, "electron_affinity": 2.11}, "bottom": {"ionisation_energy": 6.57, "electron_affinity": 2.61}, "gap": 3.97}, "one-shot HSE06": {"top": {"ionisation_energy": 6.82, "electron_affinity": 1.68}, "bottom": {"ionisation_energy": 7.32, "electron_affinity": 2.18}, "gap": 5.13}}, "r²SCAN+rVV10_sites": [{"what": "Y", "depth_under_the_top_layer_A": 6.57, "coordination": 6.8, "bond_A": 2.286, "bader_charge_e": 2.24}, {"what": "Y", "depth_under_the_top_layer_A": 6.37, "distances_to_those_before_A": [3.53], "coordination": 5.9, "bond_A": 2.234, "bader_charge_e": 2.23}, {"what": "O vacancy", "depth_under_the_top_layer_A": 6.09, "distances_to_those_before_A": [3.65, 1.94]}]}}, "r²SCAN+rVV10_structure_with_the_dopants_in_the_top_layer": {"cell_A": [[6.693, 0.0, 0.0], [3.221, 6.509, 0.0], [0.0, 0.0, 35.0]], "fractional_positions": {"O": "0.6754 0.4067 0.7997; 0.5094 0.8523 0.7645; 0.8474 0.9495 0.7549; 0.3446 0.4800 0.7507; 0.1017 0.1516 0.7380; 0.8295 0.5342 0.7307; 0.4985 0.1514 0.7035; 0.0433 0.6939 0.6952; 0.4504 0.7704 0.6883; 0.8007 0.2228 0.6691; 0.1550 0.3414 0.6583; 0.7135 0.8655 0.6500; 0.3968 0.5101 0.6373; 0.1244 0.8880 0.6277; 0.8055 0.5339 0.6136; 0.3609 0.0619 0.6085; 0.7241 0.1780 0.5975; 0.1025 0.5885 0.5774; 0.4608 0.7094 0.5675; 0.0191 0.2344 0.5615; 0.7020 0.8816 0.5491; 0.4254 0.2573 0.5368; 0.1076 0.9039 0.5241; 0.6670 0.4286 0.5178; 0.0238 0.5520 0.5070; 0.4075 0.9550 0.4887; 0.7640 0.0783 0.4777; 0.3243 0.6019 0.4714; 0.0062 0.2493 0.4589; 0.7293 0.6250 0.4466; 0.4121 0.2720 0.4337; 0.9708 0.7969 0.4283; 0.3283 0.9188 0.4181; 0.7101 0.3260 0.3980; 0.0674 0.4472 0.3877; 0.6267 0.9703 0.3820; 0.3108 0.6166 0.3683; 0.0338 0.9934 0.3584; 0.7139 0.6416 0.3438; 0.2720 0.1671 0.3382; 0.6415 0.2734 0.3271; 0.0085 0.6986 0.3090; 0.3700 0.8230 0.2997; 0.9280 0.3463 0.2914; 0.6068 0.9848 0.2736; 0.3354 0.3675 0.2708; 0.0266 0.0012 0.2556; 0.5657 0.5443 0.2509; 0.9518 0.6524 0.2351; 0.2447 0.1815 0.2159; 0.6394 0.1675 0.2074", "H": "0.6945 0.5303 0.7961; 0.5161 0.4536 0.7949; 0.7810 0.9271 0.7778; 0.4169 0.9936 0.7716; 0.0079 0.5195 0.2225; 0.4846 0.1753 0.2061; 0.7396 0.0228 0.2047; 0.1786 0.1142 0.2003", "Y": "0.2209 0.8151 0.7351; 0.7231 0.2897 0.7317", "Hf": "0.1668 0.3759 0.7178; 0.7016 0.8253 0.7109; 0.5249 0.2003 0.6433; 0.0441 0.6494 0.6343; 0.4777 0.7506 0.6298; 0.9981 0.1998 0.6233; 0.8230 0.5697 0.5523; 0.3471 0.0184 0.5456; 0.7802 0.1209 0.5403; 0.3058 0.5684 0.5325; 0.1260 0.9383 0.4631; 0.6517 0.3855 0.4550; 0.0845 0.4883 0.4502; 0.6083 0.9366 0.4433; 0.4313 0.3062 0.3723; 0.9540 0.7544 0.3662; 0.3863 0.8597 0.3611; 0.9133 0.3039 0.3526; 0.7240 0.6796 0.2831; 0.2491 0.1284 0.2745; 0.6913 0.2325 0.2692; 0.2151 0.6799 0.2667"}}, "notes_on_the_results": {"doubts": ["With the host's own atoms put back, the film with the dopants in the top layer relaxes in PET-MAD to 0.63 eV over the undoped film, so its values probably include a lasting rearrangement of the host or its protons."]}, "run_times": ["a crystal's r²SCAN+rVV10 relaxation in VASP, with steps from PET-MAD (12 atoms): 473 s on 16 vCPUs (AMD EPYC).", "a search of the faces with the learned potential PET-MAD, 4 runs (72 to 84 atoms): 205 to 496 s each on 16 vCPUs (AMD EPYC).", "a film's r²SCAN+rVV10 relaxation in VASP, with steps from PET-MAD, 14 runs (72 to 84 atoms): 706 to 3,279 s each on 16 vCPUs (AMD EPYC, Intel Xeon).", "a search of the dopants' sites with the learned potential PET-MAD, 16 runs (83 atoms): 296 to 1,755 s each on 32 vCPUs (AMD EPYC, Intel Xeon).", "a search of the dopants' sites with the learned potential PET-MAD, 3 runs (83 atoms): 98 to 208 s each on 8 vCPUs (AMD EPYC).", "a film's single points in VASP, in r²SCAN+rVV10, r²SCAN, PBEsol and the LDA, with Bader's charges by critic2, 4 runs (83 to 84 atoms): 1,705 to 2,388 s each on 16 vCPUs (AMD EPYC, Intel Xeon).", "a film's one-shot HSE06 single point in VASP, after one in r²SCAN+rVV10, 4 runs (83 to 84 atoms): 1,151 to 2,123 s each on 32 vCPUs (AMD EPYC, Intel Xeon).", "a crystal's single points in VASP, in r²SCAN+rVV10, r²SCAN, PBEsol and the LDA, with Bader's charges by critic2 (12 atoms): 213 s on 8 vCPUs (AMD EPYC).", "a crystal's one-shot HSE06 single point in VASP, after one in r²SCAN+rVV10, 2 runs (12 atoms): 135 to 283 s each on 8 vCPUs (AMD EPYC).", "a crystal's r²SCAN+rVV10 relaxation in VASP, with steps from PET-MAD (40 atoms): 1,171 s on 32 vCPUs (AMD EPYC).", "a crystal's single points in VASP, in r²SCAN+rVV10, r²SCAN, PBEsol and the LDA, with Bader's charges by critic2 (40 atoms): 1,337 s on 32 vCPUs (AMD EPYC).", "a crystal's one-shot HSE06 single point in VASP, after one in r²SCAN+rVV10 (40 atoms): 751 s on 16 vCPUs (AMD EPYC).", "a crystal's single points in VASP, in r²SCAN+rVV10, r²SCAN, PBEsol and the LDA, with Bader's charges by critic2 (12 atoms): 176 s on 16 vCPUs (AMD EPYC)."]}